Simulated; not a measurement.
{"formula": "K3BiAs6Se12", "space_group": "P-3", "property": "band gap under pressure", "method": {"name": "r²SCAN+rVV10, from cells of slightly less and more volume with the shape and atoms relaxed, at 0 K", "program": "dft", "known_error": "In our tests of r²SCAN on nine mostly stiff crystals without moments, the gap's dE/d ln V was on average 1.0 eV from the measured one and its dE/dP 7 meV per GPa, though a soft crystal's error per GPa can be many times that."}, "notes": ["The slopes leave out spin–orbit coupling, which can change them.", "The remaining notes are on the crystal's structure and ground state.", "Without spin–orbit coupling, the gap in r²SCAN+rVV10 of a compound of Pb, Bi or Po can be far wider than the real one, as it is in PbTe and Bi₂Te₃.", "With spin–orbit coupling a gap in r²SCAN+rVV10 is usually too narrow, so it needn't be nearer the real one than the gap without."], "caution": "Some of these results are doubtful; see the notes after them.", "structure": {"cell": {"a": 9.752, "c": 7.622}, "sites": [["K", "1a", 0, 0, 0], ["K", "2d", "1/3", "2/3", 0.172], ["Bi", "1b", 0, 0, 0.5], ["As", "6g", 0.156, 0.4549, 0.6313], ["Se", "6g", 0.0635, 0.7861, 0.2808], ["Se", "6g", 0.0946, 0.629, 0.8062]], "relaxed_in": "r²SCAN+rVV10", "starting_structure": "a calculated one from the Materials Project"}, "values": {"gap_slope_with_pressure_meV_per_GPa": -47.4, "gap_slope_with_log_volume_eV": 0.85, "least_direct_gap_slope_with_log_volume_eV": 0.85, "hydrostatic_bulk_modulus_GPa": 17.8}, "ground_state": {"method": "r²SCAN+rVV10", "program": "dft", "energy_above_hull_meV_per_atom": 0, "band_gap_eV": 1.7, "band_gap_with_spin_orbit_eV": 1.48, "magnetic_order": "none"}, "notes_on_the_results": {"notes": ["With 2% less and more volume (steps of 0.02 in ln V), and the shape and atoms relaxed, the pressure changes by +0.38 and −0.33 GPa, which is a bulk modulus of 17.8 GPa. Each 1% of volume changes a by 0.20% and c by 0.61%.", "The r²SCAN+rVV10 gap changes by −15 meV when squeezed and by +18 meV when stretched, so dE/d ln V is 0.85 eV and dE/dP is −47.4 meV per GPa.", "The gap stays direct, so the least direct gap has nearly the same slope.", "A slope of under 1 eV in the volume is within the method's error, so even its sign is unsure.", "The remaining notes are on the crystal's structure and ground state.", "The ground state's band edges weren't searched for again with spin–orbit coupling, so its gap with that may be too wide."]}, "run_times": {"this_property": ["r²SCAN+rVV10 relaxation in a fixed cell, 5 runs (22 atoms, 80 k-points): from 20 s (1 step) to 60 s (6 steps) on 16 vCPUs (AMD EPYC), summing to 3.2 min.", "r²SCAN+rVV10 single point with band energies, 3 runs (22 atoms, 18 k-points): from 13 s (bands at 27 k-points) to 16 s (bands at 28 k-points) on 16 vCPUs (AMD EPYC), summing to 43 s.", "Together these used 63 vCPU-minutes."]}}